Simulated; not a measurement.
{"formula": "Ti3O", "space_group": "P312", "property": "orbital make-up of the electronic states", "method": {"name": "r²SCAN, with Löwdin's projections of the states", "program": "our DFT code", "known_error": "In our tests on 61 crystals, our DFT code and VASP agreed within 0.05 eV on a centre and 1 point on a share nine times in ten, but another choice of orbitals often changes a share by 10 to 60% of itself, and typically moves a centre by 0.1 eV, or by 0.3 for an early metal's d and 0.7 for a metal's p."}, "notes": ["Our DFT code projects the states on free atoms' orbitals, made orthogonal by Löwdin's method, and our own script averages over energy, so counts and shares are approximate.", "A shell's centre is the mean energy of the middle 80% of its filled states, over all its element's atoms, and its marks are the means around their 10% and 90% points. Its count includes its share of the bonds, so a formally empty shell has one too.", "What a shell has below the lowest energy that is counted, as in the 2s bands of N, O and F, is left out, so its count can be short.", "Energies are from the Fermi level, and states are counted down to −12 eV. A shell may have gaps between its marks, so its centre is a mean and needn't be a level. Weight in a distant band can pull a mark far out, and the centre too.", "Densities of states are of both spins, and are converged to about 5%, except beside narrow peaks and in dips. Those at the Fermi level are averaged over about 0.1 eV, so beside a steep edge they take in its tail.", "The rest of the states lies in shells that aren't named, such as most elements' outer s, or in no orbital, as between the atoms. Most metals' empty p shells aren't projected on, so their neighbours' counts and shares take in part of that weight.", "The remaining notes are on the crystal's structure and ground state.", "A real form can lie above another if it is made at high pressure or temperature. DFT can also misrank two forms, as r²SCAN puts rutile above anatase, and hcp Co above bcc."], "caution": "The crystal's structure or ground state is in some doubt; see the notes after the results.", "values": {"filled_shells": {"Ti 3d": {"electrons_per_atom": 2.8, "centre_eV": -1.48, "lower_mark_eV": -5.2, "upper_mark_eV": -0.5}, "O 2p": {"electrons_per_atom": 4.9, "centre_eV": -7.43, "lower_mark_eV": -8.0, "upper_mark_eV": -6.0}}, "states_at_the_fermi_level_per_eV_per_atom": 0.52, "mean_states_per_eV_per_atom_in_ranges_from_the_fermi_level": {"−1.5 to 0 eV": 0.94, "−0.3 to 0 eV": 0.44, "0 to 0.3 eV": 0.61, "0 to 1.5 eV": 0.91}, "shares_at_the_fermi_level_percent": {"Ti 3d": 92, "O 2p": 1, "the rest": 7}, "states_at_the_fermi_level_per_eV_per_atom_of_its_element": {"Ti 3d": 0.64, "O 2p": 0.018}}, "structure": {"cell": {"a": 5.131, "c": 14.221}, "sites": [["Ti", "6l", 0.0066, 0.3339, 0.9117], ["Ti", "6l", 0.3334, 0.0052, 0.5787], ["Ti", "6l", 0.3338, 0.0062, 0.2447], ["O", "1a", 0, 0, 0], ["O", "1c", "1/3", "2/3", 0], ["O", "2g", 0, 0, 0.3332], ["O", "2i", "2/3", "1/3", 0.3331]], "relaxed_in": "r²SCAN", "starting_structure": "a calculated one from the Materials Project"}, "ground_state": {"method": "r²SCAN", "program": "our DFT code", "energy_above_hull_meV_per_atom": 10, "magnetic_order": "none"}, "notes_on_the_results": {"notes": ["Within 1.5 eV of the Fermi level the density of states, per eV and atom and averaged over about 0.1 eV, is highest (1.45) at −1.35 eV. It stays above half of that from −2.03 to −0.63 eV. Within 1.5 eV of the Fermi level it is lowest (0.39) at −0.50 eV.", "The remaining notes are on the crystal's structure and ground state.", "The crystal lies 10 meV per atom above another structure of this formula, one from our own calculations in space group Cmmm."]}, "run_times": {"this_property": ["Our DFT code, r²SCAN single point with density of states (24 atoms, 192 k-points, 1,125-point k-mesh for the density of states): 56 s on 16 vCPUs (AMD EPYC)."]}}